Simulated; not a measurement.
{"defect": "interstitial O", "place": "0.4 Å into the Si from interface 1, the upper (110) face of Si under SiO₂", "stack": "HfO₂/SiO₂ on Si(110)", "series": ["interstitial O in a stack of HfO₂/SiO₂ on Si(110), by its depth at interface 1, the upper (110) face of Si under SiO₂"], "model": "The clean cell has 290 atoms and is 10.9 × 11.5 Å in the plane. It repeats 15 Å of Si, 5 Å of amorphous SiO₂, 10 Å of amorphous HfO₂ and 5 Å of amorphous SiO₂, with no vacuum. The cell is a periodic stack of 15 Å of Si(110), at its own r²SCAN lattice in the plane, and 10 Å of amorphous HfO₂, of about 8.9 g/cm³, with 5 Å of amorphous SiO₂ between them on each side. The channel's two faces have 20 Si–O and 4 Si–H bonds. The film has just enough oxygen to close every shell. The learned potentials NEP89 and PET-MAD melted the film and cooled it over about 160 ps, with restraints that kept the faces' chosen bonds, the layers and a small dipole, and kept it from crystallising. It was chosen from several such quenches for a clean gap and a weak field in the channel, in r²SCAN. r²SCAN made and undid 24 defects in it, to let it settle, and relaxed its atoms and its period. A real interface has many local structures, and this is only one model.", "method": "Plane-wave PAW DFT in our DFT code, with waves that fade out about a cutoff of 510 eV and end at 561, the one k-point (¼, ¼, ¼) and 0.01 eV of Gaussian smearing. The meta-GGA r²SCAN and the screened hybrid HSE06 each relaxed all the atoms, at a fixed lattice. The learned potential PET-MAD, which knows no charge, relaxed 72 starts near this site and proposed 22 forms. Rough neutral single points, and then the relaxed states' orbitals, suggested which charges could be stable with the Fermi level between about -1.6 and 2.7 eV on HSE06's scale below. No charge past ±4 was tried, nor past ±2 in a cell that differs from the clean one only by an O atom or an added H. r²SCAN relaxed the likeliest forms, and some that were built by rule, with the charge +1, 0, −1 or −2. In each charge that it held, it also relaxed any new form among the lowest two that another learned potential found from those forms and 32 or more distortions. That search had two rounds, whose starts and forms are counted together, repeats included. The second had more and other distortions, and handed up to twice as many forms to r²SCAN. HSE06 relaxed the lowest of them and further starts, with the charge +1, 0, −1 or −2. Each charge's lowest state was then solved again, in every functional, with a free spin and a search for lower electronic states. A charge counts only if it stays at the defect. Its periodic images are removed by this study's own solution of Komsa and Pasquarello's model, with a Gaussian charge and a fitted dipole between layers of calculated permittivity, lined up at the far atoms. As a check, HSE06 relaxed each state again in a cell of twice the area, without that search. A layer's band edges are calculated apart, in the same functional on a k-mesh, and lined up by the potential at its inner atoms. They are the bulk material's, and lack a thin layer's confinement, though a monolayer's are those of the lone sheet. A crystal's have r²SCAN's shift from spin–orbit coupling, which nothing else has, and a glass's lie in the tails of its bands. No energy has vibrations or temperature.", "known_errors": "Against 10 measured levels of dangling bonds at Si and SiC under SiO₂, HSE06 was 0.58 eV off on average (28% of the gap). That failed our check, as it did no better between like cases than predicting no change. On Si its +1/0 levels were on average 0.31 eV too low (28%), and its 0/−1 levels 0.13 eV too high (12%). On SiC those of a C adatom over a second-layer C, which may not be the measured centre, were 2.01 eV too high (62%). Against 46 measured levels of main-group defects in bulk crystals, placed in the middle of such stacks' channels, HSE06 gave a value for 43, and was 0.13 eV off on average (7% of the gap). That missed our marks, but beat predicting no change between like cases. Against 24 measured levels of transition metals placed likewise, HSE06 was 0.18 eV off on average (13% of the gap). That passed our check. Against 9 measured levels in insulators, which are less surely assigned, HSE06 gave a value for 7, and was 0.54 eV off on average (8% of the insulator's calculated gap), mostly too low. That missed our marks, but beat predicting no change between like cases. Against 36 measured valence offsets at insulators, HSE06 was 0.73 eV off on average (36% of their size), mostly too low. That missed our marks, but beat predicting no change between like cases. HSE06's isotropic hyperfine couplings were a median of 22% from 9 measured ones. That missed our marks, but beat predicting no change between like cases. This stack's HSE06 barrier for holes from Si into amorphous SiO₂, as a mean over its interfaces, is 0.91 eV (20%) under the median of 4 laboratories' measurements. This stack's HSE06 barrier for holes from amorphous HfO₂ into amorphous SiO₂, as a mean over its interfaces, is 0.26 eV (25%) under the median of 2 laboratories' measurements. This stack's HSE06 barrier for electrons from the valence edge of Si into amorphous SiO₂, as a mean over its interfaces, is 0.33 eV (8%) under the median of 2 laboratories' measurements. A 4×4 k-mesh moved r²SCAN's formation energies of seven defects by up to 0.03 eV (about 1%) in a stack on Si that is 12 Å wide, and a Si vacancy's by 0.18 eV (about 5%) in one of 11 Å. The search for forms had one round unless the method says two, and it can miss a lower one, above all in a glass. After one round, a harder search put some charge over 0.1 eV lower in r²SCAN in 18 of 70 random defects, by 0.55 eV on average (19% of those formation energies) and up to 1.3. After two, a third round did so in 8 of 50 others, by 0.47 eV on average (23% of those formation energies) and up to 1.0. A state with fewer than two unpaired electrons had our DFT code's light search for lower electronic states, and its standard one lowered none of 180 such states. In 139 defects, VASP's r²SCAN levels on the same structures differed by 0.02 eV on average (0.8% of the first layer's HSE06 gap).", "notes": ["None of the other charges that were tried gave HSE06 a deep level in that range. This cell can't show a shallow level."], "conventions": "Edges, levels and orbitals count from each functional's own valence edge of Si, where that layer comes nearest to the defect. A formation energy has the Fermi level there, and exchanges atoms with O₂ molecules. Atoms keep their numbers in the clean stack. The near atoms' places count from the defect's centre, with z across the layers. Each is at its periodic image nearest that, so a bond may cross the cell's edge. An IAO charge is an atom's charge in our DFT code's intrinsic atomic orbitals.", "band_edges_eV": {"HSE06": {"Si": {"valence": 0.0, "conduction": 1.13}, "amorphous SiO₂": {"valence": -3.54, "conduction": 3.93}, "amorphous HfO₂": {"valence": -2.85, "conduction": 2.7}}, "HISS": {"Si": {"valence": 0.0, "conduction": 1.41}, "amorphous SiO₂": {"valence": -4.04, "conduction": 4.5}, "amorphous HfO₂": {"valence": -3.23, "conduction": 3.12}}, "TASK": {"Si": {"valence": 0.0, "conduction": 1.0}, "amorphous SiO₂": {"valence": -3.36, "conduction": 5.13}, "amorphous HfO₂": {"valence": -2.6, "conduction": 2.72}}, "r²SCAN": {"Si": {"valence": 0.0, "conduction": 0.76}, "amorphous SiO₂": {"valence": -2.96, "conduction": 3.4}, "amorphous HfO₂": {"valence": -2.37, "conduction": 2.08}}, "G₀W₀ from HSE06, in the bulk crystal, on HSE06's scale, with no like correction to the defect's levels": {"known_error": "G₀W₀'s edges aren't shown to be better than the hybrids'. It has no vertex terms or vibrations, its gap of Si is 1.41 eV, or 26% over the 1.12 measured at room temperature, and a start from r²SCAN made seven crystals' gaps 6 to 15% narrower.", "Si": {"valence": -0.55, "conduction": 0.86}}}, "lowest held charges as the Fermi level rises through the gap of Si": {"HSE06": ["0"], "HISS": ["0"], "TASK": ["0"], "r²SCAN": ["0"]}, "charge_states": [{"charge": "0", "formation_energy_eV": {"HSE06": -3.66, "HISS": -4.0, "r²SCAN": -3.83}, "in_HSE06": {"net_spin_moment_mu_B": 0, "atoms": [{"atom": "O291", "bonds_angstrom": {"Si95": 1.609, "Si88": 1.616}, "bond_angles_degrees": [153.0], "iao_charge": -0.91}, {"atom": "Si88", "bonds_angstrom": {"O291": 1.616, "O100": 1.657, "Si73": 2.297, "Si93": 2.321}, "bond_angles_degrees": [90.8, 97.6, 108.9, 114.6, 118.5, 126.5], "iao_charge": 0.98, "iao_charge_in_the_clean_stack": 0.45}, {"atom": "Si95", "bonds_angstrom": {"O291": 1.609, "O107": 1.633, "Si90": 2.287, "Si84": 2.377}, "bond_angles_degrees": [96.0, 103.7, 106.0, 112.8, 118.0, 120.1], "iao_charge": 1.01, "iao_charge_in_the_clean_stack": 0.49}], "new_bonds_angstrom": {"Si88–O291": 1.62, "Si95–O291": 1.61}, "broken_bonds_angstrom": {"Si88–Si95": 3.14}, "largest_move_of_a_host_atom_angstrom": {"within 5 Å": 0.41, "beyond": 0.1}, "included_correction_for_periodic_images_eV": 0.0, "near_atoms_angstrom": {"O291": [0.0, 0.0, 0.0], "Si95": [-0.66, -1.44, -0.26], "Si88": [0.97, 1.23, -0.39], "O107": [-1.35, -1.89, 1.15], "O100": [2.28, 1.23, 0.62], "O209": [1.46, -0.7, 2.15], "Si93": [-0.74, 2.75, 0.02], "O105": [-1.67, 2.21, 1.3], "Si84": [-2.02, -1.1, -2.18], "Si175": [2.22, 0.72, 2.14], "Si90": [0.88, -3.13, -0.33], "Si73": [2.1, 0.96, -2.37], "O152": [-3.01, -0.09, 1.92], "Si277": [-2.29, 1.26, 2.49], "O102": [1.78, -3.1, 1.08], "O189": [1.4, 1.79, 2.97], "Si264": [-2.79, -1.7, 1.85]}}, "change of HSE06's formation energy in a cell of twice the area, eV": -0.06, "higher_forms_without_the_electronic_search": {"r²SCAN": [{"eV_higher": 0.09, "net_spin_moment_mu_B": 0, "new_bonds_angstrom": {"Si84–O291": 1.63, "Si95–O291": 1.63}, "broken_bonds_angstrom": {"Si84–Si95": 3.22}}, {"eV_higher": 0.83, "net_spin_moment_mu_B": 0, "new_bonds_angstrom": {"Si73–O291": 1.65, "Si88–O291": 1.61}, "broken_bonds_angstrom": {"Si73–Si88": 3.01}}, {"eV_higher": 0.96, "net_spin_moment_mu_B": 0, "new_bonds_angstrom": {"Si68–O291": 1.64, "Si82–O291": 1.64}, "broken_bonds_angstrom": {"Si68–Si82": 3.08}}, {"eV_higher": 4.1, "net_spin_moment_mu_B": 0, "new_bonds_angstrom": {"Si70–O291": 1.79, "Si74–O291": 1.74}}]}}], "to_add_to_HSE06's_formation_energies_eV": {"with O from amorphous SiO₂ that is in equilibrium with the element Si": 4.29, "with O from amorphous HfO₂ that is in equilibrium with the element Hf": 5.2}, "HSE06's levels beyond that range, without the electronic search, eV": {"0/−1": 4.81, "0/−2": 2.82}, "charges_tried_and_not_held": {"HSE06": {"+1": "a hole lay in the stack's own filled states, wholly or in part"}, "r²SCAN": {"+1": "a hole lay in the stack's own filled states, wholly or in part"}}, "agreement_of_the_functionals": {"formation_energies_of_one_sign": "1 of 1"}, "run_times": ["r²SCAN relaxation in our DFT code, 5 runs (290 to 291 atoms): 198 to 1,496 s each on 16 vCPUs (AMD EPYC, Intel Xeon, Intel Xeon 6975P-C).", "search of the defect's forms with the learned potential PET-MAD, 2 runs (291 atoms): 408 to 516 s each on 16 vCPUs (Intel Xeon).", "r²SCAN single point with a search for lower states in our DFT code (290 atoms): 184 s on 32 vCPUs (AMD EPYC).", "r²SCAN rough single points on the proposed forms in our DFT code, 3 runs (291 atoms): 175 to 255 s each on 16 vCPUs (AMD EPYC, AMD EPYC 9755).", "r²SCAN relaxation in our DFT code, 14 runs (291 atoms): 15 to 31 s each on one H100.", "relaxations with a learned potential, and not DFT, 6 runs (291 atoms): 4 to 14 s each on one shared H100.", "r²SCAN single point with a search for lower states in our DFT code, 3 runs (291 atoms): 19 to 20 s each on one H100.", "HSE06 relaxation in our DFT code (290 atoms): 464 s on 32 vCPUs (AMD EPYC).", "HSE06 single point with a search for lower states in our DFT code (290 atoms): 86 s on one H200.", "HSE06 relaxation in our DFT code, 6 runs (291 to 581 atoms): 25 to 87 s each on one H100.", "HSE06 single point with a search for lower states in our DFT code (291 atoms): 71 s on one H100.", "HISS single point with a search for lower states in our DFT code (291 atoms): 92 s on one H100.", "HISS single point with a search for lower states in our DFT code (290 atoms): 100 s on one H200.", "TASK single point with a search for lower states in our DFT code (291 atoms): 20 s on one H100.", "TASK single point with a search for lower states in our DFT code (290 atoms): 185 s on 32 vCPUs (AMD EPYC)."]}